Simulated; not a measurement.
{"formula": "Sc4Pd2Pt", "space_group": "R-3m", "property": "optical response and colour of a metal", "method": {"name": "r²SCAN", "program": "dft", "known_error": "In our tests on 21 metals, its reflectance near 633 nm missed the measured one by 4 percentage points in the median, but by 19 to 28 in copper, TiN and AuAl₂, and in an earlier test by 38 in VN."}, "notes": ["The spectrum is that of independent particles, without local fields or spin–orbit coupling. The free electrons' damping isn't calculated, but taken as 0.1 eV. The transitions between bands are smeared by 0.1 eV, and their lifetimes, which would smooth peaks and dips, are left out.", "A reflectance is a flat surface's at normal incidence, and the colour is that of its mirror reflection in daylight. They and ε are means over polarisations. The film is free-standing and has that mean ε, and the sunlight is AM1.5G. The sphere is far smaller than the wavelength, and a value for a range is a mean over photon energy. The dip is the lowest clear local minimum from 390 to 750 nm, and its place is only rough.", "The lowest plasmon is taken as the first energy at which ε₁ rises through zero with an ε₂ under 2, or under 5 if that zero is sharp. The strongest peak of energy loss can lie far higher. Over 8 eV ε₁ often grazes zero, so the plasmon can be many eV wide, and another zero could have counted. Its energy hasn't been tested against measurement."], "structure": {"cell": {"a": 4.601, "c": 22.52}, "sites": [["Sc", "6c", 0, 0, 0.1263], ["Sc", "6c", 0, 0, 0.3773], ["Pd", "6c", 0, 0, 0.2518], ["Pt", "3a", 0, 0, 0]], "relaxed_in": "r²SCAN", "starting_structure": "a calculated one from the Alexandria database"}, "values": {"unscreened_plasma_energy_of_free_electrons_eV": 3.4, "least_unscreened_plasma_energy_over_polarisations_eV": 3.26, "polarisation_of_plasmon_and_onset": "none, as they are those of the mean ε", "lowest_plasmon_eV": 11.34, "interband_onset_eV": null, "reflectance_percent": {"450 nm": 28, "550 nm": 51, "633 nm": 55, "650 nm": 56}, "permittivity_at_633_nm": {"ε1": -4.7, "ε2": 12}, "dip_in_reflectance": {"wavelength_nm": 440, "reflectance_percent": 28}, "interband_ε2": {"0.5 eV": 48, "0.75 eV": 59, "1 eV": 46, "1.25 eV": 27, "1.5 eV": 18, "2 eV": 12, "3 eV": 6.4, "5 eV": 12}, "plasmonic_quality_−ε1/ε2_at_633_nm": 0.38, "colour_CIELAB": {"L*": 76, "a*": -1, "b*": 24, "C*": 24}, "sunlight_absorbed_by_an_opaque_piece_percent": 44, "daylight_through_a_10_nm_film_percent": 43, "width_of_hyperbolic_range_eV": 0.0, "absorption_of_a_small_sphere_in_water_um2_per_um3": {"400 to 700 nm": 26, "700 to 1350 nm": 6.1}, "mean_interband_ε2_from_800_to_2500_nm": 40}, "ground_state": {"method": "r²SCAN", "program": "dft", "energy_above_hull_meV_per_atom": 86, "magnetic_order": "none"}, "notes_on_the_results": {"notes": ["The free electrons' plasma energy is 3.40 eV (3.5 across c and 3.3 along c). The mean ε₁ first rises through zero at 0.52 eV, but with an ε₂ of 57 that is too damped to count as a plasmon. The lowest zero that is sharp, or has little loss, is the plasmon at 11.34 eV.", "Up to 8 eV, the mean ε₂ of the transitions between bands has local peaks of 60 at 0.8 eV and 12 at 5.0 eV. It is already over 1 at 0.3 eV, the lowest energy that is looked at, so no onset is given. A clear window, in which it stays under 1 just above the plasmon, is looked for only where the plasmon lies under 5 eV.", "At 633 nm, depending on the polarisation, it reflects 55% across c and 57% along c, a contrast of 2 points.", "Between 0.5 and 5 eV, a small sphere of it in water absorbs with its most prominent peak at 2.49 eV, where its cross-section for each volume is 37 μm² per μm³ and ε is −1.1 + 5.9i. The sphere's plasmon needs ε₁ near −3.5 and a small ε₂.", "From 0.42 eV to 0.57 eV, ε₁ is negative for one polarisation and positive for another, and that is the widest of several such stretches. But to count as hyperbolic it has to be larger in size than ε₂ in both, and no such range is 0.05 eV wide. Within that stretch it comes nearest at 0.49 eV, where ε is −11 + 55i across c and 11 + 63i along c."]}, "run_times": {"this_property": ["r²SCAN single point with independent-particle optics (7 atoms, 500 k-points, 126 bands, k·p interpolation between the k-points): 70 s on 4 vCPUs (AMD EPYC)."]}}